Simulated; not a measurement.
{"formula": "MnRhAs", "space_group": "P-62m", "property": "surface energy and work function", "of": {"face": "(1 0 -1 0)", "termination": "Mn, with As at 0.43 Å beneath it as cut"}, "method": {"name": "r²SCAN on a slab", "program": "dft", "known_error": "In our r²SCAN tests on four faces of Fe and Ni, work functions were 0.25 to 1.0 eV too low, and Fe's mean surface energy matched measurement; other magnets' are untested."}, "notes": ["The slab was started in the crystal's magnetic order, and no other was tried at the face.", "The surface stress is rough: in our test on one face of a metal, it went from 0.8 to 1.9 N/m with the mesh and the thickness.", "The moments are sizes, for each element's outermost atoms, however deep those lie. Each is within a sphere whose radius is about 0.4 of its atom's shortest bond, so a change in that bond at the face changes the value by that alone.", "The cut breaks 16.6 Mn–As (2.70 Å), 16.6 Mn–Rh (2.86 Å) and 8.3 Rh–As (2.46 Å) bonds per nm², for the two new faces together.", "The slab is bare and stoichiometric. A learned potential (PET-OMat) chose its cut and starting positions, from which r²SCAN relaxed it. A reconstruction may have been missed, and no other thickness was tried.", "The remaining notes are on the crystal's structure and ground state.", "r²SCAN can give a metal moments that are too large, or that the real one lacks, and can choose the wrong order.", "r²SCAN's large moments on Mn made several metals' volumes over 5% too large in our tests."], "values": {"surface_energy_J_per_m2": 1.31, "work_function_eV": 4.44, "tensile_surface_stress_averaged_over_directions_N_per_m": 2.3, "outer_atoms_move_out_from_slab_middle_A": {"Mn": -0.21}, "moment_within_spheres_of_topmost_atoms_μB": {"Mn": 4.05}, "their_moment_within_spheres_in_the_crystal_μB": {"Mn": 3.94}}, "structure": {"cell": {"a": 6.473, "c": 3.723}, "sites": [["Mn", "3f", 0.4104, 0, 0], ["Rh", "3g", 0.7466, 0, 0.5], ["As", "1a", 0, 0, 0], ["As", "2d", "1/3", "2/3", 0.5]], "relaxed_in": "r²SCAN", "starting_structure": "a measured one from the Crystallography Open Database", "slab": {"atoms": 36, "thickness_A": 11.2, "surface_cell": {"a": 6.47, "b": 7.45, "gamma": 90.0}}}, "ground_state": {"method": "r²SCAN", "program": "dft", "energy_above_hull_meV_per_atom": 0, "magnetic_order": "antiferromagnetic"}, "run_times": {"this_property": ["The learned potential PET-OMat, first guess at the structure, which DFT may not use (18 atoms): 10 s on 4 vCPUs (AMD EPYC).", "The learned potential PET-OMat, screening and relaxations of candidate slabs, 3 runs (at most 96 atoms): from 34 s (1 face) to 4.5 min (7 faces) on 16 vCPUs, summing to 8.0 min.", "r²SCAN relaxation in a fixed cell, 3 runs (spin-polarised, cell with vacuum): from 76 s (36 atoms, 36 k-points, 5 steps) to 15 min (90 atoms, 16 k-points, 6 steps) on 16 vCPUs (AMD EPYC), summing to 18 min.", "r²SCAN single point, 6 runs (spin-polarised): from 55 s (18 atoms, 9×9×9 k-mesh) to 8.0 min (90 atoms, 30 k-points, cell with vacuum) on 16 vCPUs (AMD EPYC), summing to 21 min.", "Together these used 13 vCPU-hours.", "These runs were for 3 cuts of its faces together."]}}